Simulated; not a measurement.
{"material": "amorphous Ge₁₆Te₈₄", "family": "infrared chalcogenide glasses", "design": {"base": "Te", "second": "Ge", "second_percent": 16, "third": null, "third_percent": 0, "fourth": null, "fourth_percent": 0}, "nominal_atomic_percent": {"Ge": 16.0, "Te": 84.0}, "method": "One cell of this glass, which learned potentials quenched from the melt and DFT then relaxed. One cell's values scatter about the glass's. The melts were cooled under a load, which was chosen to bring six trial glasses near their measured densities. So fast a quench leaves more disorder than a real glass has, and the composition may really crystallise or unmix. The cells were relaxed in r²SCAN+rVV10 at one k-point, without spin, first by VASP and then more tightly by our DFT code, which moved this cell's atoms by up to 0.65 Å. The density, the neighbours, the spectrum and HSE06's levels are our DFT code's, of the cells as it left them. The moduli, the formation energy and any dielectric constant are VASP's, of the cells as VASP had left them. A cell counts as relaxed if no force is over 0.15 eV/Å. A learned potential proposes how the ions follow a strain or a field, and directions in which it slides are pinned. That can leave one cell's modulus a fifth too high. The moduli are Voigt's averages, an upper bound. Neighbours are counted within 0.4 Å of the sum of their covalent radii but not across four-membered rings, and their means are over the atoms. The mean bond length averages each kind of bond's median. The formation energy is from the elements' crystals and molecules, whose runs had their own cutoff and k-meshes, with no correction. The electrons' responses are plain r²SCAN's. The spectrum is our DFT code's, of independent electrons on a 2×2×2 mesh, with the empty bands raised by HSE06's shift. Tauc's line is fitted where α is 100,000 to 400,000 per cm. The index is at 1550 nm, from that spectrum alone. The index leaves out the defects' absorption, below the Tauc gap or under 0.25 eV in r²SCAN. A nearly gapless cell's index can be a fifth from the others'. In plain r²SCAN this cell's gap is 0.32 eV at Γ, but 0.13 eV on the spectrum's mesh, so a gap at Γ overstates its band gap.", "check_against_measurements": {"summary": "Against measurements on chalcogenide films and glasses, this method's mean error, and its root-mean-square error in a change, were: density 3% low and 4% (32 cases, and 1 with no value); Young's modulus 14% low and 20% (32 cases); index 7% high and 11% (18 cases); dielectric constant κ 4% high and 24% (8 cases, and 2 with no value); Tauc gap 22% low and 29% (27 cases). Over amorphous materials of all sorts, they were 1% high and 2% for 50 bond lengths, and 1% high and 13% for 53 coordination numbers. Between like materials the Tauc gap did no better than predicting no change. There were too few cases to judge dielectric constant κ. No formation energy or thermal conductivity was compared. The check didn't have our DFT code's relaxation, spectra and levels, so the errors with those are untested.", "properties": {"density": {"bar": "met", "least_change_taken_as_resolved": "10%"}, "Young's modulus": {"bar": "missed, with an error in a change of 20%, against a bar of 13% and 44% for predicting no change", "least_change_taken_as_resolved": "22%"}, "refractive index": {"bar": "missed, with an error in a change of 11%, against a bar of 3.5% and 22% for predicting no change", "least_change_taken_as_resolved": "13%"}, "mean bond length": {"bar": "missed, with an error in a change of 2.7% among films, against a bar of 2% and 22% for predicting no change", "least_change_taken_as_resolved": "4%"}, "mean coordination number": {"bar": "missed, with an error in a change of 13% (15% among films), against a bar of 10% and 69% for predicting no change", "least_change_taken_as_resolved": "17%"}}, "failed": {"Tauc gap, between like materials": "an error in a change of 29%, against a bar of 9% and 24% for predicting no change"}}, "atoms_in_the_cell": {"Ge": 16, "Te": 84}, "density_g_per_cm3": 5.448, "youngs_modulus_gpa": null, "mean_coordination": 2.4, "mean_bond_length_angstrom": 2.728, "formation_energy_ev_per_atom": 0.098, "refractive_index": 4.537, "tauc_gap_ev": 0.517, "bulk_modulus_gpa": null, "shear_modulus_gpa": null, "hse06_gap_between_levels_at_gamma_ev": 0.502, "failures": ["It gave no response to a field. As VASP had left it, its gap in r²SCAN is under 0.25 eV, which is too narrow for a finite field."], "structure_from_the_learned_potential": {"cubic_cell_side_angstrom": 15.225, "positions_angstrom": {"Ge": [[11.836, 11.793, 6.844], [3.457, 10.49, 12.151], [12.059, 9.011, 4.627], [5.99, 3.86, 14.759], [11.343, 5.698, 14.17], [8.749, 11.488, 0.015], [8.751, 11.084, 4.476], [8.32, 4.219, 6.184], [7.544, 0.088, 8.843], [9.453, 6.357, 11.151], [9.774, 9.909, 9.735], [1.576, 4.12, 8.97], [1.522, 7.881, 3.106], [3.227, 7.024, 11.137], [11.926, 9.271, 12.744], [7.41, 0.324, 15.005]], "Te": [[5.433, 1.654, 0.802], [8.804, 6.8, 5.919], [14.02, 10.648, 11.696], [3.213, 12.517, 4.276], [1.918, 2.058, 1.693], [7.852, 0.928, 12.512], [2.61, 1.768, 4.478], [14.109, 2.408, 6.99], [4.924, 7.194, 13.167], [5.644, 10.262, 7.281], [7.876, 2.209, 3.148], [11.825, 3.72, 7.878], [5.874, 9.897, 13.001], [3.986, 4.975, 9.638], [14.797, 5.224, 10.201], [0.824, 6.77, 12.196], [1.692, 1.447, 9.223], [3.079, 11.238, 1.822], [11.351, 13.541, 10.287], [12.533, 13.603, 14.554], [11.588, 7.972, 10.433], [7.361, 12.901, 11.9], [4.323, 12.687, 7.73], [6.594, 6.888, 7.943], [1.291, 0.853, 13.648], [2.485, 6.433, 1.159], [9.163, 7.066, 13.775], [9.603, 1.633, 9.275], [7.067, 9.467, 0.783], [6.77, 0.142, 6.387], [0.472, 10.112, 2.262], [1.573, 11.828, 7.855], [6.498, 13.112, 15.096], [3.213, 13.004, 11.548], [4.652, 5.287, 2.993], [5.561, 1.006, 10.26], [6.229, 10.067, 4.638], [6.041, 3.564, 5.014], [14.055, 13.971, 10.949], [11.623, 14.27, 7.64], [14.735, 6.531, 4.012], [8.073, 3.93, 8.783], [3.012, 8.744, 5.015], [13.771, 10.703, 8.168], [1.311, 4.688, 6.412], [12.764, 6.302, 7.267], [8.075, 3.661, 13.209], [9.605, 11.292, 12.712], [11.218, 4.681, 1.317], [8.997, 13.944, 5.426], [11.949, 11.855, 4.281], [15.09, 11.187, 14.153], [14.559, 14.86, 0.708], [3.411, 6.628, 6.826], [11.423, 3.93, 12.213], [13.509, 2.293, 13.175], [10.016, 9.877, 7.034], [4.224, 1.8, 7.857], [6.653, 5.77, 1.22], [4.307, 14.992, 3.595], [12.835, 14.96, 4.237], [10.425, 13.653, 1.281], [10.021, 2.708, 4.97], [3.588, 4.476, 13.912], [14.372, 8.804, 6.057], [13.745, 2.427, 4.228], [13.35, 7.357, 13.985], [0.177, 13.728, 4.112], [7.732, 13.262, 3.004], [2.815, 2.579, 11.965], [3.323, 9.28, 9.843], [11.17, 10.318, 1.065], [13.007, 2.417, 1.013], [11.43, 6.192, 4.845], [2.015, 9.392, 14.068], [8.209, 12.823, 9.229], [13.982, 1.494, 10.435], [0.68, 14.186, 6.814], [0.356, 4.23, 1.242], [13.132, 8.294, 2.233], [9.266, 8.96, 2.6], [3.272, 14.111, 14.07], [7.624, 8.231, 10.158], [9.711, 1.119, 0.875]]}}, "structure_relaxed_by_dft": {"cubic_cell_side_angstrom": 15.356, "positions_angstrom": {"Ge": [[11.764, 11.598, 7.15], [3.764, 10.792, 12.131], [12.701, 8.797, 4.536], [5.997, 3.961, 14.89], [11.554, 5.537, 14.224], [8.77, 11.822, 0.185], [8.682, 11.191, 4.793], [8.398, 4.337, 6.269], [7.602, 0.171, 9.054], [9.874, 6.392, 11.336], [9.506, 9.994, 10.321], [1.645, 4.337, 8.897], [1.486, 8.127, 2.944], [3.349, 7.206, 11.203], [12.119, 9.413, 13.295], [7.337, 0.363, 15.25]], "Te": [[5.492, 1.826, 0.999], [9.05, 6.889, 6.204], [14.223, 10.523, 11.92], [3.052, 12.656, 4.343], [1.81, 1.863, 1.385], [7.818, 0.982, 12.754], [2.505, 1.816, 4.147], [14.865, 2.448, 6.348], [4.933, 7.467, 13.304], [5.581, 10.512, 7.433], [7.766, 2.248, 3.332], [12.794, 3.518, 7.956], [6.154, 9.992, 12.826], [4.037, 5.237, 9.561], [15.007, 5.394, 10.253], [1.034, 6.704, 12.276], [1.723, 1.65, 9.058], [2.96, 11.49, 1.813], [11.298, 13.437, 10.493], [12.356, 13.654, 14.768], [11.678, 8.378, 10.776], [7.229, 13.035, 12.293], [4.284, 12.959, 7.709], [6.702, 7.075, 7.939], [1.372, 0.83, 13.429], [2.488, 6.653, 1.063], [9.387, 6.985, 13.932], [9.703, 1.713, 9.305], [7.326, 9.58, 0.703], [6.732, 0.009, 6.606], [0.43, 10.266, 1.882], [1.58, 12.077, 8.08], [6.447, 13.269, 0.115], [3.948, 13.378, 11.522], [4.404, 5.49, 2.772], [5.599, 1.284, 10.307], [6.075, 10.017, 4.807], [6.102, 3.859, 5.102], [14.061, 13.716, 11.075], [11.593, 14.128, 7.821], [14.924, 6.581, 3.83], [8.238, 3.989, 8.886], [3.045, 9.08, 4.869], [13.91, 10.638, 8.251], [1.544, 5.0, 6.318], [13.139, 6.17, 7.423], [8.19, 3.669, 13.467], [9.78, 11.961, 13.146], [11.504, 4.392, 1.158], [9.032, 14.023, 5.627], [11.658, 11.399, 4.539], [0.439, 11.908, 13.707], [14.661, 14.723, 0.595], [3.433, 7.092, 6.92], [11.494, 3.958, 12.039], [13.404, 1.959, 12.802], [9.763, 10.041, 7.618], [4.376, 1.958, 7.839], [6.609, 5.907, 1.202], [4.254, 15.105, 3.767], [12.687, 14.847, 4.436], [10.356, 13.65, 1.586], [10.017, 2.748, 5.027], [3.6, 4.553, 13.971], [14.782, 8.958, 6.158], [13.619, 2.063, 3.889], [13.549, 7.233, 14.197], [15.253, 13.709, 4.317], [7.692, 13.315, 3.249], [2.821, 2.743, 11.98], [3.207, 9.479, 9.927], [11.198, 10.316, 1.146], [13.022, 1.83, 0.675], [11.686, 6.257, 5.008], [2.307, 9.928, 14.134], [8.099, 13.017, 9.628], [14.063, 1.064, 10.211], [0.564, 14.355, 6.954], [15.129, 3.671, 1.101], [13.214, 8.166, 1.983], [9.201, 9.044, 2.696], [3.495, 14.477, 14.025], [7.706, 7.826, 10.429], [9.591, 1.02, 1.157]]}}, "structure_as_vasp_had_left_it": {"cubic_cell_side_angstrom": 15.335, "positions_angstrom": {"Ge": [[11.871, 11.792, 7.015], [3.748, 10.747, 12.124], [12.288, 8.905, 4.764], [5.98, 3.963, 14.867], [11.583, 5.57, 14.215], [8.852, 11.761, 0.125], [8.823, 11.188, 4.71], [8.269, 4.306, 6.295], [7.561, 0.192, 9.036], [9.89, 6.347, 11.269], [9.841, 9.906, 9.948], [1.605, 4.28, 8.957], [1.45, 8.055, 2.989], [3.357, 7.165, 11.182], [12.079, 9.348, 13.197], [7.319, 0.367, 15.21]], "Te": [[5.485, 1.83, 1.013], [8.801, 6.891, 6.013], [14.235, 10.52, 11.898], [3.004, 12.578, 4.331], [1.8, 1.837, 1.414], [7.79, 0.985, 12.712], [2.553, 1.773, 4.181], [14.842, 2.434, 6.461], [4.99, 7.416, 13.259], [5.649, 10.549, 7.459], [7.718, 2.246, 3.313], [12.802, 3.489, 8.15], [6.16, 9.974, 12.812], [4.024, 5.155, 9.568], [14.974, 5.437, 10.263], [1.044, 6.723, 12.295], [1.637, 1.571, 9.128], [2.935, 11.363, 1.815], [11.308, 13.463, 10.504], [12.369, 13.583, 14.726], [11.849, 8.203, 10.685], [7.207, 13.03, 12.285], [4.29, 12.956, 7.706], [6.542, 7.095, 7.963], [1.355, 0.786, 13.473], [2.356, 6.526, 1.074], [9.428, 7.015, 13.863], [9.62, 1.793, 9.325], [7.35, 9.581, 0.669], [6.701, 0.005, 6.581], [0.348, 10.176, 1.936], [1.553, 11.99, 8.006], [6.473, 13.232, 0.085], [3.888, 13.335, 11.509], [4.332, 5.393, 2.756], [5.528, 1.246, 10.298], [6.246, 10.153, 4.841], [6.0, 3.781, 5.096], [14.089, 13.633, 11.087], [11.521, 14.252, 7.846], [14.816, 6.59, 3.941], [8.093, 4.049, 8.913], [3.097, 8.966, 4.825], [13.92, 10.738, 8.23], [1.51, 4.904, 6.354], [12.955, 6.111, 7.36], [8.183, 3.673, 13.457], [9.726, 11.794, 13.006], [11.46, 4.437, 1.185], [9.006, 13.992, 5.62], [11.839, 11.717, 4.407], [0.419, 11.831, 13.799], [14.616, 14.711, 0.615], [3.456, 7.019, 6.915], [11.492, 3.89, 12.1], [13.421, 1.919, 12.861], [10.2, 9.765, 7.228], [4.309, 1.907, 7.829], [6.552, 5.903, 1.232], [4.252, 15.013, 3.71], [12.711, 15.0, 4.383], [10.341, 13.717, 1.537], [9.904, 2.676, 5.143], [3.589, 4.563, 13.927], [14.593, 8.948, 6.13], [13.643, 2.273, 3.975], [13.565, 7.276, 14.24], [15.278, 13.812, 4.238], [7.71, 13.326, 3.195], [2.783, 2.702, 11.978], [3.248, 9.441, 9.898], [11.233, 10.448, 1.108], [13.007, 1.944, 0.731], [11.437, 6.152, 5.011], [2.308, 9.841, 14.131], [8.161, 13.046, 9.625], [14.058, 1.059, 10.241], [0.533, 14.3, 6.944], [15.201, 3.737, 1.056], [13.129, 8.177, 2.25], [9.283, 9.082, 2.668], [3.493, 14.412, 14.043], [7.881, 7.983, 10.317], [9.588, 1.088, 1.085]]}}, "notes_on_the_results": {"why_null": "Values of youngs_modulus_gpa, bulk_modulus_gpa and shear_modulus_gpa that aren't known to be sound are left out."}, "run_times": ["melt and quench on a learned NEP in LAMMPS, and an anneal on PET-MAD-S 1.6, 6 runs (100 atoms): 954 to 1,397 s each on 4 vCPUs (AMD EPYC).", "r²SCAN+rVV10 relaxation in our DFT code, 6 runs (100 atoms): 109 to 358 s each on 8 vCPUs (AMD EPYC, Intel Xeon).", "r²SCAN optical spectrum and HSE06 levels in our DFT code, 6 runs (100 atoms): 144 to 311 s each on 16 vCPUs (AMD EPYC, Intel Xeon)."]}